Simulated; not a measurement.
{"formula": "Cs2Rh3S4", "space_group": "Fmmm", "property": "altermagnetism and spin splitting", "method": {"name": "r²SCAN+rVV10", "program": "dft", "known_error": "Its classing of a given order agreed with a second analysis for all 137 antiferromagnets in our tests, so it is as sure as the calculated order and structure."}, "notes": ["These values belong to the calculated collinear order, which may well not be the real one, and another order would have others.", "The remaining notes are on the crystal's structure and ground state.", "r²SCAN+rVV10 can choose the wrong magnetic order, or give one to a crystal that really has none."], "caution": "The crystal's structure or ground state is in some doubt; see the notes after the results.", "values": {"is_altermagnet": false, "largest_spin_moment_within_a_sphere_μB": 0.71}, "structure": {"cell": {"a": 6.035, "b": 10.325, "c": 14.508}, "sites": [["Cs", "8i", 0, 0, 0.3369], ["Rh", "4a", 0, 0, 0], ["Rh", "8e", 0.25, 0.25, 0], ["S", "16m", 0, 0.1674, 0.1076]], "relaxed_in": "r²SCAN+rVV10", "starting_structure": "a calculated one from the Alexandria database"}, "ground_state": {"method": "r²SCAN+rVV10", "program": "dft", "energy_above_hull_meV_per_atom": 0, "magnetic_order": "antiferromagnetic", "kind_of_order_is_decided_in_this_method": false}, "notes_on_the_results": {"notes": ["In the calculated order, spins are parallel out to 6.04 Å, and opposed in all of the Rh2–Rh2 pairs at 7.25 Å and in all of the Rh1–Rh2 pairs at 7.85 Å. An element's sites are numbered as they come in the structure. The real crystal's pattern can be another.", "It isn't an altermagnet, since a translation takes one spin's atoms to the other's, which makes the two spins' bands the same at every k-point. None of the orders that were searched is one.", "The remaining notes are on the crystal's structure and ground state.", "The magnetic order is undecided, since the lowest states are too close to rank with confidence.", "Calculated moments can open a gap as narrow as this crystal's in one that is really a metal, as r²SCAN's do in TaSe₂, though a real gap may also be wider.", "The ground state leaves out spin–orbit coupling, which is strong on Rh, and can change or remove the moments, and with them the order and any gap."]}}